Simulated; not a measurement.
{"formula": "Ti2TlC", "space_group": "P6_3/mmc", "property": "Seebeck coefficient against doping and temperature", "of": {"carriers": "electrons"}, "method": {"name": "Boltzmann equation at a constant relaxation time, on HSE06's bands with spin–orbit coupling, as our own script fitted them to its levels and r²SCAN's", "program": "The DFT code and BoltzTraP2 26.3.1", "known_error": "In our tests on five undoped semimetals at 300 K, it had the wrong sign in two, and missed the measured coefficients by 8 to 79 μV/K, while it gave another, Fe₂VAl, a false gap of about 1 eV. In later tests with the DFT code on ScAs and WSi₂, whose bands overlap by over 1 eV, it had the right signs, and missed their small coefficients by up to 7 μV/K. Our only test on a doped crystal whose bands overlap by over 0.1 eV in r²SCAN was Cu₃SbSe₄, which is really a semiconductor, and there it missed measured coefficients by up to 370 μV/K. Our checks add no k-points between the lines that a note describes, so a value can occasionally be off by several times what they show, above all where many bands cross near an edge, as in a supercell."}, "notes": ["Each mass is that of one parabolic band with as many electrons and the same conductivity or Seebeck coefficient. Those are of the electrons alone, and count the undoped crystal's own among them. The Seebeck mass is null where no such band was found.", "The values without an axis are for grains of all orientations side by side.", "While one sign of carrier conducts, the coefficient depends on how the relaxation time changes with energy, and not on its length. The second set of values has scattering in proportion to the density of states, which in doped crystals missed measurements by more, nearly always falling short, and sometimes had the wrong sign. Among undoped semimetals it had the measured sign in CoSi, NbP, NbAs, TaAs and ScAs, but on r²SCAN's bands not in Fe₂VAl.", "Doping only moves the Fermi level in the static crystal's bands, which is crude at 10²¹ per cm³. Phonon drag and polarons are left out, and whether the crystal can be so doped or so heated isn't calculated."], "caution": "Some of these results are doubtful; see the notes after them.", "values": {"net_doping_per_cm3": [1e+18, 1e+19, 1e+20, 1e+21], "seebeck_coefficient_microvolt_per_K": {"300 K": [9, 9, 9, 9], "600 K": [17, 17, 17, 16], "900 K": [24, 24, 24, 23]}, "seebeck_coefficient_with_scattering_by_density_of_states_microvolt_per_K": {"300 K": [4, 4, 5, 7], "600 K": [6, 6, 6, 11], "900 K": [7, 7, 8, 14]}, "seebeck_coefficient_by_axis_microvolt_per_K": {"a": {"300 K": [9, 9, 9, 9], "600 K": [18, 18, 18, 18], "900 K": [26, 26, 26, 26]}, "c": {"300 K": [0, 0, 1, 0], "600 K": [-1, -1, -1, -3], "900 K": [-7, -7, -7, -10]}}, "conductivity_over_relaxation_time_1e18_per_ohm_m_s": {"300 K": [310, 310, 310, 290], "600 K": [310, 310, 310, 290], "900 K": [310, 310, 310, 290]}, "conductivity_over_relaxation_time_by_axis_1e18_per_ohm_m_s": {"a": {"300 K": [440, 430, 430, 400], "600 K": [440, 440, 430, 400], "900 K": [440, 440, 430, 400]}, "c": {"300 K": [69, 69, 69, 68], "600 K": [68, 68, 68, 69], "900 K": [69, 69, 69, 70]}}, "undoped_seebeck_coefficient_microvolt_per_K": {"300 K": 9, "600 K": 17, "900 K": 24}, "undoped_seebeck_coefficient_with_scattering_by_density_of_states_microvolt_per_K": {"300 K": 4, "600 K": 6, "900 K": 7}, "undoped_seebeck_coefficient_by_axis_microvolt_per_K": {"a": {"300 K": 9, "600 K": 18, "900 K": 26}, "c": {"300 K": 0, "600 K": -1, "900 K": -7}}, "undoped_conductivity_over_relaxation_time_1e18_per_ohm_m_s": {"300 K": 310, "600 K": 310, "900 K": 310}, "undoped_conductivity_over_relaxation_time_by_axis_1e18_per_ohm_m_s": {"a": {"300 K": 440, "600 K": 440, "900 K": 440}, "c": {"300 K": 69, "600 K": 68, "900 K": 69}}, "undoped_carriers_of_each_sign_per_cm3": {"300 K": 9.2e+21, "600 K": 9.2e+21, "900 K": 9.2e+21}, "fermi_level_above_the_conduction_band_bottom_eV": {"300 K": [1.27, 1.27, 1.28, 1.34], "600 K": [1.27, 1.27, 1.28, 1.34], "900 K": [1.28, 1.28, 1.28, 1.34]}, "conductivity_mass_in_electron_masses": {"300 K": [1.9, 1.9, 1.9, 2.0], "600 K": [1.9, 1.9, 1.9, 2.0], "900 K": [1.9, 1.9, 1.9, 2.0]}, "seebeck_mass_in_electron_masses": {"300 K": [null, null, null, null], "600 K": [null, null, null, null], "900 K": [null, null, null, null]}, "overlap_of_these_bands_eV": 2.25}, "structure": {"cell": {"a": 3.161, "c": 14.119}, "sites": [["Ti", "4f", "1/3", "2/3", 0.5777], ["Tl", "2c", "1/3", "2/3", 0.25], ["C", "2a", 0, 0, 0]], "relaxed_in": "r²SCAN", "starting_structure": "a calculated one from the Materials Project"}, "ground_state": {"method": "r²SCAN", "program": "dft", "energy_above_hull_meV_per_atom": 0, "magnetic_order": "none"}, "notes_on_the_results": {"notes": ["The bands are r²SCAN's, corrected by a fit to HSE06's own levels at 56 k-points. Near the edges the fit misses a point that is left out of it by about 3 meV, on average.", "The bands have an overlap of 2.25 eV. A narrow gap or an overlap can change much with the method, and these results with it.", "The sums count the calculated bands' states within 1.2 eV of the band edges, with BoltzTraP2's limit on the Fermi function's argument (fd._FD_XMAX) set to 60. For the second set, our script finds the mean squared velocity at each energy in bins of 0.005 meV, on up to eight randomly shifted k-meshes.", "BoltzTraP2 interpolated the bands from 2,142 k-points that symmetry leaves distinct, and misses further points in and around the overlap by about 6 meV. The crystal's lattice planes lie up to 14.1 Å apart, so each k-point near a band edge was put on a line of 12 across the zone, at right angles to those planes. As a check, the sums were repeated with lines of half as many, and with a Fourier series that is smoother from one line to the next, and on a coarser mesh of the interpolated bands, each time with other random shifts. That changes the given tables of Seebeck coefficients and conductivities by 3% or less, with a coefficient's size taken as at least 86 μV/K and at most 500.", "If the real crystal has a gap, even HSE06 may leave it too narrow or closed, since the structure was relaxed without one, which can move the bonds that set it.", "The undoped crystal's own electrons and holes change the coefficient by 10 μV/K or more up to 10²¹ per cm³ at 300 K, up to 10²¹ at 600 K and up to 10²¹ at 900 K, and the second set's often at heavier doping and lower temperature too. Those values, of which some even have their sign reversed, hang on the overlap, and on giving electrons and holes the same relaxation time.", "The undoped values hang on the overlap, and the coefficient above all on the assumption that electrons and holes have the same relaxation time.", "No doping that was calculated gives the coefficient the carriers' own sign, so they have no power factor."]}, "run_times": {"this_property": ["r²SCAN+SOC single point with band energies, 10 runs (8 atoms, 507 k-points): from 8 s (bands at 38 k-points) to 22 s (bands at 125 k-points) on 16 vCPUs (AMD EPYC), summing to 2.6 min.", "Gaussian-process model of a hybrid's correction to the bands, 4 runs: 2 s each on 4 vCPUs, summing to 8 s.", "HSE06+SOC single point with band energies, 3 runs (8 atoms, 72 k-points, light settings): from 57 s (bands at 12 k-points) to 71 s (bands at 18 k-points) on 16 vCPUs (AMD EPYC), summing to 3.2 min.", "r²SCAN+SOC single point with band energies, 10 runs (8 atoms, 507 k-points): from 12 s to 47 s (both of those: bands at 140 k-points) on 16 vCPUs (Intel Xeon), summing to 3.5 min.", "BoltzTraP2, band interpolation and Boltzmann transport, 4 runs (8 atoms, 12 bands): from 2.4 min to 4.5 min (both of those: 2,142 irreducible k-points) on 4 vCPUs (AMD EPYC), summing to 13 min.", "Together these used 3.4 vCPU-hours."]}}